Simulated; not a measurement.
{"formula": "Pu2RuPb", "space_group": "P4/mmm", "property": "optical response and colour of a metal", "method": {"name": "r²SCAN", "program": "dft", "known_error": "In our tests on 21 metals, its reflectance near 633 nm missed the measured one by 4 percentage points in the median, but by 19 to 28 in copper, TiN and AuAl₂, and in an earlier test by 38 in VN."}, "notes": ["The spectrum is that of independent particles, without local fields or spin–orbit coupling. The free electrons' damping isn't calculated, but taken as 0.1 eV. The transitions between bands are smeared by 0.1 eV, and their lifetimes, which would smooth peaks and dips, are left out.", "A reflectance is a flat surface's at normal incidence, and the colour is that of its mirror reflection in daylight. They and ε are means over polarisations. The film is free-standing and has that mean ε, and the sunlight is AM1.5G. The sphere is far smaller than the wavelength, and a value for a range is a mean over photon energy.", "The lowest plasmon is taken as the first energy at which ε₁ rises through zero with an ε₂ under 2, or under 5 if that zero is sharp. The strongest peak of energy loss can lie far higher. Over 8 eV ε₁ often grazes zero, so the plasmon can be many eV wide, and another zero could have counted. Its energy hasn't been tested against measurement.", "The remaining notes are on the crystal's structure and ground state.", "A partly filled 5f shell has several states in r²SCAN, and a calculation can end in one that is up to 0.1 eV per atom above the lowest, with another gap and another ranking of the magnetic orders. In our tests, r²SCAN's volumes for metals with moments on plutonium ran from 6% too small to 10% too large.", "The ground state's moments on plutonium are the spins alone, without the orbital moments that spin–orbit coupling brings. The real moments on plutonium, and their order, may be quite different, and in many such metals they vanish.", "DFT can miss strong correlation in the 5f bands of plutonium, so the real states at the Fermi level may be quite different.", "r²SCAN can give a metal moments that are too large, or that the real one lacks, and can choose the wrong order."], "caution": "Some of these results are doubtful; see the notes after them.", "structure": {"cell": {"a": 3.318, "c": 8.736}, "sites": [["Pu", "2g", 0, 0, 0.2011], ["Ru", "1c", 0.5, 0.5, 0], ["Pb", "1d", 0.5, 0.5, 0.5]], "relaxed_in": "r²SCAN", "starting_structure": "a calculated one from the Open Quantum Materials Database"}, "values": {"unscreened_plasma_energy_of_free_electrons_eV": 2.28, "polarisation_of_plasmon_and_onset": "across c", "lowest_plasmon_eV": 12.31, "interband_onset_eV": null, "reflectance_percent": {"450 nm": 53, "550 nm": 55, "633 nm": 58, "650 nm": 58}, "permittivity_at_633_nm": {"ε1": -2.9, "ε2": 24}, "interband_ε2": {"0.5 eV": 79, "0.75 eV": 66, "1 eV": 64, "1.25 eV": 40, "1.5 eV": 33, "2 eV": 23, "3 eV": 18, "5 eV": 11}, "plasmonic_quality_−ε1/ε2_at_633_nm": 0.12, "colour_CIELAB": {"L*": 79, "a*": 2, "b*": 3, "C*": 3}, "sunlight_absorbed_by_an_opaque_piece_percent": 39, "daylight_through_a_10_nm_film_percent": 22, "width_of_hyperbolic_range_eV": null, "absorption_of_a_small_sphere_in_water_um2_per_um3": {"400 to 700 nm": 12, "700 to 1350 nm": 4.1}, "mean_interband_ε2_from_800_to_2500_nm": 56}, "ground_state": {"method": "r²SCAN", "program": "dft", "energy_above_hull_meV_per_atom": 46, "magnetic_order": "antiferromagnetic"}, "notes_on_the_results": {"notes": ["The free electrons' plasma energy is 2.28 eV (2.5 across c and 1.8 along c). The plasmon is given for light polarised across c, where the crystal conducts best. That polarisation's ε₁ first rises through zero at 0.29 eV, but with an ε₂ of 124 that is too damped to count as a plasmon. The lowest zero that is sharp, or has little loss, is the plasmon at 12.31 eV.", "For light polarised across c, the ε₂ of the transitions between bands is already over 1 at 0.3 eV, the lowest energy that is looked at, so no onset is given. A clear window, in which it stays under 1 just above the plasmon, is looked for only where the plasmon lies under 5 eV.", "At 633 nm, by axis, ε is −7.8 + 28i across c and 6.7 + 17i along c. Depending on the polarisation, the reflectance runs from 47 to 67%, a contrast of 20 points.", "The absorption of a small sphere of it in water has no strong, clear peak between 0.5 and 5 eV, but rises to 51 μm² per μm³ by 5 eV. The sphere's plasmon needs ε₁ near −3.5 and a small ε₂.", "From 0.88 eV to 3.47 eV, ε₁ is negative for one polarisation and positive for another, and that is the widest of several such stretches. But to count as hyperbolic it has to be larger in size than ε₂ in both, and no such range is 0.05 eV wide. Within that stretch it comes nearest at 2.08 eV, where ε is −8.1 + 24i across c and 7.2 + 17i along c.", "These are the figures of the magnetic order that is given, and can change much with that order. The plasma energy and colour can be far off if the moments are false. Correlation, which makes the electrons of a narrow f band heavier, is left out, so the real plasma energies are probably lower. Its magnetic order, with its orbitals, has less symmetry than the structure, and so adds to any difference between polarisations. Domains, or warmth, would average that part out. r²SCAN misplaces the f levels of Pu, so the transitions from or to them are unreliable.", "The order of its spins splits polarisations that the structure makes alike, so its contrast between polarisations and any hyperbolic range may owe something to that order, and aren't given as values.", "The remaining notes are on the crystal's structure and ground state.", "In its magnetic order, a distortion strains the crystal by up to 1.4%, which is averaged out in the structure that is given."]}, "run_times": {"this_property": ["r²SCAN single point with independent-particle optics (8 atoms, 1,152 k-points, 112 empty bands, k·p interpolation between the k-points, spin-polarised): 42 min on 16 vCPUs (AMD EPYC)."]}}